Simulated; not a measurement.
{"formula": "MnCo3Zn", "space_group": "Cmcm", "property": "relaxed structure and formation energy", "method": {"name": "r²SCAN", "program": "dft", "known_error": "On magnetic metals in our tests, it missed measured formation enthalpies by 0.08 eV per atom and volumes by 2% on average. Its competing phases and elements may have used any of our builds. Put on one zero, their energies agreed within 0.13 meV per atom in nine of ten, but about one magnetic run in fifty ended in another state."}, "notes": ["A learned potential took the relaxation's first steps, and DFT finished it. No distortion of lower symmetry was looked for, except any that an order of spins or orbitals brings, so the crystal may be unstable against one.", "The hull is built from a list of measured and predicted phases of these elements, in the same method. Most of those were relaxed by a learned potential and then loosely by DFT, which in a few left the potential's cell as it was.", "In our tests the cohesive energies of 22 transition metals missed by 0.4 eV per atom on average, and a compound carries its elements' errors in proportion.", "The states at the Fermi level are averaged over about 0.1 eV.", "A label such as Co1 counts that element's sites, in the structure's order.", "The formation energy is relative to antiferromagnetic δ-Mn (lower in r²SCAN than its usual form), ferromagnetic fcc Co (lower in r²SCAN than its usual form) and hcp Zn.", "Our list of phases has no other structure of this formula, so none was compared.", "r²SCAN puts the magnetic metals Cr, Fe and Co too low in energy beside many of their compounds, so one that has been made can seem unstable, most of all where that element is among its competing phases. In our tests, the formation energies of CoSb, Co₂P, Zr₂Co, HfCo₂, FeGe, FeSi and Cr₃Si lay about 0.1 to 0.2 eV per atom above measured ones, but those of Pt's alloys with Cr or Fe (CrPt₃, FePt, FePt₃ and Fe₃Pt) lay about as far below.", "r²SCAN can give a metal moments that are too large, or that the real one lacks, and can choose the wrong order."], "structure": {"cell": {"a": 4.014, "b": 14.516, "c": 4.008}, "sites": [["Mn", "4c", 0, 0.1529, 0.25], ["Co", "4c", 0, 0.5422, 0.25], ["Co", "4c", 0, 0.7496, 0.25], ["Co", "4c", 0, 0.9572, 0.25], ["Zn", "4c", 0, 0.3501, 0.25]], "relaxed_in": "r²SCAN", "before_relaxation": {"source": "a calculated one from the Alexandria database", "space_group": "Cmcm", "cell": {"a": 3.968, "b": 14.89, "c": 3.966}, "sites": [["Mn", "4c", 0, 0.1527, 0.25], ["Co", "4c", 0, 0.5452, 0.25], ["Co", "4c", 0, 0.7496, 0.25], ["Co", "4c", 0, 0.9547, 0.25], ["Zn", "4c", 0, 0.3499, 0.25]]}}, "values": {"formation_energy_eV_per_atom": -0.045, "energy_above_hull_meV_per_atom": 68, "cohesive_energy_eV_per_atom": 3.82, "band_gap_eV": 0.0, "states_at_fermi_level_per_eV_per_atom": 0.64, "unenhanced_sommerfeld_coefficient_mJ_per_K2_per_mol_of_atoms": 1.52, "density_g_per_cm3": 8.45, "volume_Å3_per_atom": 11.68, "magnetic_order": "ferromagnetic", "kind_of_order_is_decided_in_this_method": true, "net_moment_μB_per_formula_unit": 8.04, "dimensions_of_bonding": 3, "is_polar": false, "nearest_neighbours_Å": {"Co–Co": 2.35, "Mn–Co": 2.45, "Co–Zn": 2.47}, "neighbours": {"Mn": "9 Co at 2.45 to 2.84 Å and 5 Zn (4 at 2.84 and 1 at 2.86 Å)", "Co1": "8 Co (2 at 2.35, 2 at 2.36 and 4 at 2.84 Å), 3 Zn (2 at 2.54 and 1 at 2.79 Å) and 2 Mn at 2.57 Å", "Co2": "4 Mn at 2.45 Å, 4 Zn (2 at 2.47 and 2 at 2.48 Å) and 4 Co at 2.84 Å", "Co3": "8 Co (4 at 2.36 and 4 at 2.84 Å), 2 Zn at 2.54 Å and 3 Mn (2 at 2.56 and 1 at 2.84 Å)", "Zn": "9 Co at 2.47 to 2.79 Å and 5 Mn (4 at 2.84 and 1 at 2.86 Å)"}, "shortest_distances_of_other_pairs_Å": {"Mn–Mn": 4.0}, "lowest_mixture_of_other_formulas": [{"formula": "MnCo2", "space_group": "Cmmm", "share_of_atoms": 0.6, "formation_energy_eV_per_atom": -0.151, "structure_is_from": "our own calculations"}, {"formula": "Co2Zn3", "space_group": "P4_132", "share_of_atoms": 0.333, "formation_energy_eV_per_atom": -0.069, "structure_is_from": "our own calculations"}, {"formula": "Co", "share_of_atoms": 0.067}], "energy_above_that_mixture_meV_per_atom": 68}, "run_times": {"relaxation_and_ground_state": ["The learned potential PET-OMat, first guess at the structure, which DFT may not use (10 atoms): 10 s on 4 vCPUs (AMD EPYC).", "r²SCAN single point, 18 runs (10 atoms, spin-polarised): from 12 s (72 k-points) to 48 s (400 k-points, light settings) on 4 vCPUs (AMD EPYC), summing to 9.7 min.", "r²SCAN single point, 29 runs (spin-polarised): from 10 s (10 atoms, 480 k-points, light settings) to 47 s (20 atoms, 240 k-points, light settings) on 16 vCPUs (AMD EPYC), summing to 10 min.", "r²SCAN relaxation, 3 runs (spin-polarised): from 19 s (10 atoms, 336 k-points, 6 steps) to 42 s (20 atoms, 168 k-points, 6 steps) on 16 vCPUs (AMD EPYC), summing to 99 s.", "r²SCAN single point with band energies (10 atoms, 792 k-points, bands at 302 k-points, spin-polarised): 23 s on 16 vCPUs (AMD EPYC).", "Together these used 3.9 vCPU-hours."]}}